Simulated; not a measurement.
{"formula": "InV2O6", "space_group": "C2", "property": "magnetic ground state among collinear orders", "method": {"name": "r²SCAN+U (U = 1 eV on V)", "program": "dft", "known_error": "On oxides and halides with a U in our tests, it told rightly whether a magnet has a net moment or is an antiferromagnet in 158 of 184, missed measured ordered moments by 0.3 μB on average, and gave an order to 10 of 11 that really have none. Its competing phases and elements may have used one too. Put on one zero, their energies agreed within 0.13 meV per atom in nine of ten, but about one magnetic run in fifty ended in another state."}, "notes": ["The moments are spins alone, and a site's is that within a sphere whose radius is about 0.4 of its atom's shortest bond.", "A label such as V2 counts that element's sites, in the structure's order.", "A U can give moments to a compound with one d electron that really has none, as it does the metal SrVO₃, and VO₂, whose ions really pair.", "With a U, an order of the d orbitals can distort a crystal far more than it really does."], "caution": "Some of these results are doubtful; see the notes after them.", "values": {"magnetic_order": "ferromagnetic", "kind_of_order_is_decided_in_this_method": true, "net_moment_μB_per_formula_unit": 1.0, "magnetisation_T": 0.12, "site_moments_μB": {"V2": 0.72, "V1": 0.1, "O2": -0.04}, "list_of_orders": [{"order": "parallel spins", "energy_meV_per_magnetic_atom": 0}, {"order": "spins opposed in all of the V2–V2 pairs at 4.61 Å, none at 4.89 Å and none at 4.95 Å", "energy_meV_per_magnetic_atom": 1.8}, {"order": "spins opposed in all of the V2–V2 pairs at 4.61 Å, half at 4.89 Å and 1/4 at 4.95 Å", "energy_meV_per_magnetic_atom": 3.2}, {"order": "spins opposed in none of the V2–V2 pairs at 4.61 Å, none at 4.89 Å and all at 4.95 Å", "energy_meV_per_magnetic_atom": 3.4}]}, "structure": {"cell": {"a": 4.894, "b": 8.614, "c": 4.609, "beta": 91.53}, "sites": [["In", "2a", 0, 0, 0], ["V", "2b", 0, 0.3445, 0.5], ["V", "2b", 0, 0.6643, 0.5], ["O", "4c", 0.1394, 0.4908, 0.2685], ["O", "4c", 0.1798, 0.1744, 0.2826], ["O", "4c", 0.1848, 0.8215, 0.2751]], "relaxed_in": "r²SCAN+U (U = 1 eV on V)", "starting_structure": "a calculated one from the Alexandria database"}, "ground_state": {"method": "r²SCAN+U", "program": "dft", "energy_above_hull_meV_per_atom": 57}, "notes_on_the_results": {"notes": ["By their coarse meshes of k-points, the list's energies can be several meV off.", "The crystal's relaxation began in space group P-31m with 9 atoms in the primitive cell, and didn't keep that symmetry.", "This is the lowest state found from nine collinear starts. The list's distances and energies, per magnetic atom, are from rougher runs with fewer k-points, on the structure relaxed from parallel spins. With the two compared states relaxed and with the full k-points, the best other state lies 1.8 meV per magnetic atom higher. The list leaves out further states, from +3.6 up. The atoms that count as magnetic here are half of the V.", "The electrons with a U may settle in several states, and this is the lowest that a search found in this cell. The orbitals with a U have less symmetry than the starting structure, and the atoms were free to follow. A run that starts from free atoms' orbitals, with high parallel spins, ends instead in a metal. That lies 3 meV per atom above the lowest state that a search of the orbitals finds, with both on a starting guess that a learned potential had relaxed and DFT hadn't."]}}